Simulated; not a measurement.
{"material": "Co(0001) on HfO₂(−111) (baddeleyite structure)", "family": "metal films on oxides and halides", "design": {"metal": "Co(0001)", "substrate": "HfO2(-111)"}, "interface": "Co(0001) on HfO₂(−111) (baddeleyite structure)", "metal_structure": "hcp", "model": "A clean film on a clean face, at 0 K. It is strained to a common cell with at least six of its atoms to a layer, and never to a smaller one or a multiple of that, even where the two lattices match, so it usually meets the face at many different sites. The work of adhesion is the work to part them, or twice the metal's surface energy if that is less. The contact angle follows from it by the Young–Dupré equation.", "method": "r²SCAN+rVV10 with PAW at 450 eV, in the DFT code. The learned potential PET-MAD searched for the face's reconstruction and the film's placing, and DFT relaxed the lowest that it found, with the ceramic's lower half held and the film's outer layers rigid. There is no dipole correction. Each material's crystal and surface energy, and an insulator's band edges, were calculated once beforehand, and aren't among this design's timed runs.", "check_against_measurements": {"summary": "The work of adhesion was compared with published wetting, mostly read at second hand (Harding 1970, Ogino 1973, Li 1992, Gladkikh 2015, and others). Nearly all is of liquid drops, whose works were divided by 0.78, the median ratio of the liquids' measured tensions to the calculated surface energies. On 46 pairs, changes were 0.73 J/m² off, against 0.84 for predicting none, but changes of substrate alone were no better than predicting none, and Fe, Co and Ni on silica came out about 1 J/m² too low. So the least change is supported only for a change of metal. A single contact angle, fitted to all pairs, does better, at 0.60. Pairs that reacted in the laboratory were left out, though some are allowed here, such as Ti on MgO. The angle was not scored, and the height and the barrier are unchecked. Three pairs that were found later, on Y₂O₃ and BaTiO₃, were missed by 0.4 to 0.6 J/m², and leave those figures nearly as they are. Only 16 of the listed crystals were compared, so the rest are unchecked, as are films of Sb, Bi and compounds.", "properties": {"work of adhesion": {"bar": "missed, with an error in a change of 0.73 J/m² where at most 0.45 was allowed, and 73% of signs right where 80% were needed", "least_change_taken_as_resolved": "0.8 J/m²"}}, "failed": {"a work of adhesion's change between two substrates": "an error in a change of 0.68 J/m², against a bar of 0.45 and 0.60 for predicting no change"}}, "warnings": ["The pair was screened for reactions by a potential with no spin, which can miss this metal's."], "work_of_adhesion_J_per_m2": 1.41, "work_to_part_J_per_m2": 1.41, "work_to_part_before_sides_relax_J_per_m2": 2.11, "work_to_part_by_PET_MAD_J_per_m2": 1.39, "given_back_as_sides_relax_J_per_m2": {"film": 0.16, "ceramic": 0.54}, "contact_angle_degrees": 117, "metal_surface_energy_J_per_m2": 2.55, "ceramic_surface_energy_mean_of_both_faces_J_per_m2": 1.49, "first_layer_above_highest_ceramic_atom_angstrom": 1.47, "first_layer_to_nearest_ceramic_atom": {"Co–O": {"least_angstrom": 1.95, "mean_angstrom": 2.38, "film_atoms": 17, "film_atoms_near_the_least": 9, "near_means_within_angstrom": 0.35}, "Co–Hf": {"least_angstrom": 2.69, "mean_angstrom": 3.07, "film_atoms": 17, "film_atoms_near_the_least": 9, "near_means_within_angstrom": 0.35}}, "in_the_top_angstrom_of_a_cell_of_the_bare_face": "4 O and 1 Hf", "area_angstrom2": 87.3, "film_principal_strains": [0.0287, -0.0509], "angle_as_laid_between_film_shortest_in_plane_bond_and_face_shortest_repeat_degrees": 17.8, "k_mesh": [4, 2, 1], "electron_barrier_with_HSE06_edges_eV": 2.06, "ceramic_HSE06_gap_on_its_mesh_eV": 5.71, "barrier_range_over_the_middle_atoms_eV": 0.82, "barrier_definition": "The bulk's HSE06 conduction edge, lined up on the electrostatic potential at the slab's middle atoms, less the slab's r²SCAN+rVV10 Fermi level. The range is the span of those atoms' line-ups. That span is between single sites of a thin, relaxed slab, and isn't the mean's error. In 173 test designs the innermost atoms alone moved the mean by at most about 0.25 eV.", "bulk_HSE06_and_r2SCAN_edges_seconds_on_16_CPUs": 60, "crystals": ["HfO₂ is indexed in P21/c, with a = 5.092 Å, b = 5.184 Å, c = 5.259 Å, β = 99.3°, as DFT relaxed it."], "structure_relaxed_by_PET_MAD": {"cell_angstrom": [[6.702, 0.0, 0.0], [-0.258, 13.026, 0.0], [0.0, 0.0, 27.142]], "elements": ["O", "O", "O", "O", "O", "O", "Hf", "Hf", "O", "O", "Hf", "Hf", "Hf", "Hf", "O", "O", "Hf", "Hf", "O", "O", "O", "O", "O", "O", "O", "O", "O", "O", "O", "O", "Hf", "Hf", "O", "O", "Hf", "Hf", "Hf", "Hf", "O", "O", "Hf", "Hf", "O", "O", "O", "O", "O", "O", "O", "O", "O", "O", "O", "O", "Hf", "Hf", "O", "O", "Hf", "Hf", "Hf", "Hf", "O", "O", "Hf", "Hf", "O", "O", "O", "O", "O", "O", "Co", "Co", "Co", "Co", "Co", "Co", "Co", "Co", "Co", "Co", "Co", "Co", "Co", "Co", "Co", "Co", "Co", "Co", "Co", "Co", "Co", "Co", "Co", "Co", "Co", "Co", "Co", "Co", "Co", "Co", "Co", "Co", "Co", "Co", "Co", "Co", "Co", "Co", "Co", "Co", "Co", "Co", "Co", "Co", "Co", "Co", "Co", "Co", "Co", "Co", "Co", "Co", "Co", "Co", "Co", "Co", "Co", "Co", "Co", "Co", "Co", "Co", "Co", "Co", "Co", "Co", "Co", "Co"], "positions_angstrom": [[1.703, 1.59, 5.5], [4.925, 8.103, 5.5], [4.651, 2.442, 5.941], [1.171, 8.955, 5.941], [3.186, 5.781, 6.031], [6.408, 12.294, 6.031], [6.648, 1.502, 6.378], [3.168, 8.015, 6.378], [0.093, 3.618, 6.38], [3.315, 10.131, 6.38], [4.805, 4.388, 6.647], [1.325, 10.902, 6.647], [1.404, 5.097, 6.925], [4.626, 11.61, 6.925], [6.168, 5.974, 6.684], [2.688, 12.487, 6.684], [3.057, 1.513, 6.936], [6.279, 8.026, 6.936], [2.854, 3.661, 7.434], [6.076, 10.174, 7.434], [5.052, 0.548, 7.64], [1.572, 7.061, 7.64], [1.117, 1.445, 7.983], [4.339, 7.959, 7.983], [5.04, 4.091, 8.615], [1.56, 10.605, 8.615], [1.119, 4.788, 8.985], [4.341, 11.302, 8.985], [3.332, 1.727, 9.221], [-0.148, 8.24, 9.221], [3.088, 3.913, 9.527], [6.31, 10.426, 9.527], [3.292, 5.942, 9.63], [-0.188, 12.456, 9.63], [4.828, 0.314, 9.787], [1.348, 6.828, 9.787], [1.358, 0.984, 9.957], [4.58, 7.497, 9.957], [6.112, 1.858, 10.114], [2.644, 8.391, 10.113], [6.329, 3.871, 10.194], [2.837, 10.391, 10.257], [6.085, 6.08, 10.543], [2.602, 12.58, 10.539], [1.586, 2.995, 10.748], [4.825, 9.529, 10.83], [4.417, 3.765, 11.067], [0.897, 10.293, 11.186], [1.537, 6.48, 11.822], [4.792, 12.861, 11.813], [1.096, 0.772, 12.127], [4.367, 7.244, 12.166], [6.565, 4.114, 12.294], [3.094, 10.617, 12.418], [6.318, 6.316, 12.642], [2.815, 12.867, 12.619], [3.267, 1.838, 12.765], [6.482, 8.341, 13.061], [1.331, 2.752, 12.948], [4.521, 9.196, 13.068], [4.609, 3.383, 13.042], [1.144, 9.913, 13.209], [2.684, 4.246, 13.049], [5.865, 10.785, 13.553], [2.868, 6.245, 13.394], [6.093, 12.89, 13.394], [6.055, 1.993, 13.654], [2.559, 8.379, 13.642], [4.827, 5.348, 13.776], [1.335, 11.988, 13.768], [0.872, 5.706, 14.211], [4.06, 12.868, 14.287], [6.661, 8.71, 15.796], [8.567, 10.25, 15.903], [8.154, 12.529, 15.648], [7.765, 14.898, 15.767], [7.406, 17.232, 15.586], [6.904, 19.497, 15.818], [11.016, 9.49, 15.847], [10.566, 11.773, 15.78], [10.185, 14.093, 15.67], [9.697, 16.4, 15.77], [9.253, 18.727, 15.976], [9.166, 8.055, 15.566], [6.163, 10.952, 15.579], [12.531, 13.314, 15.966], [12.194, 15.578, 15.534], [11.534, 17.944, 15.656], [11.177, 20.262, 15.815], [7.721, 7.764, 17.664], [9.615, 9.275, 17.717], [9.194, 11.588, 17.704], [8.75, 13.879, 17.623], [8.277, 16.195, 17.646], [7.821, 18.469, 17.755], [12.012, 8.498, 17.723], [11.58, 10.826, 17.684], [11.079, 13.109, 17.749], [10.72, 15.398, 17.594], [10.293, 17.676, 17.716], [9.824, 20.035, 17.729], [7.178, 10.03, 17.681], [6.858, 12.311, 17.696], [6.396, 14.661, 17.724], [12.624, 16.932, 17.554], [12.188, 19.225, 17.681], [6.721, 8.754, 19.639], [8.662, 10.286, 19.639], [8.222, 12.585, 19.639], [7.782, 14.884, 19.639], [7.342, 17.183, 19.639], [6.902, 19.482, 19.639], [11.042, 9.52, 19.639], [10.602, 11.819, 19.639], [10.163, 14.118, 19.639], [9.723, 16.416, 19.639], [9.283, 18.715, 19.639], [9.101, 7.988, 19.639], [6.281, 11.053, 19.639], [12.543, 13.352, 19.639], [12.103, 15.65, 19.639], [11.664, 17.949, 19.639], [11.224, 20.248, 19.639], [7.661, 7.732, 21.642], [9.602, 9.265, 21.642], [9.162, 11.564, 21.642], [8.722, 13.862, 21.642], [8.282, 16.161, 21.642], [7.843, 18.46, 21.642], [11.982, 8.498, 21.642], [11.542, 10.797, 21.642], [11.103, 13.096, 21.642], [10.663, 15.395, 21.642], [10.223, 17.694, 21.642], [9.783, 19.992, 21.642], [7.221, 10.031, 21.642], [6.781, 12.33, 21.642], [6.342, 14.628, 21.642], [12.604, 16.927, 21.642], [12.164, 19.226, 21.642]]}, "structure_relaxed_by_DFT": {"cell_angstrom": [[6.702, 0.0, 0.0], [-0.258, 13.026, 0.0], [0.0, 0.0, 27.142]], "elements": ["O", "O", "O", "O", "O", "O", "Hf", "Hf", "O", "O", "Hf", "Hf", "Hf", "Hf", "O", "O", "Hf", "Hf", "O", "O", "O", "O", "O", "O", "O", "O", "O", "O", "O", "O", "Hf", "Hf", "O", "O", "Hf", "Hf", "Hf", "Hf", "O", "O", "Hf", "Hf", "O", "O", "O", "O", "O", "O", "O", "O", "O", "O", "O", "O", "Hf", "Hf", "O", "O", "Hf", "Hf", "Hf", "Hf", "O", "O", "Hf", "Hf", "O", "O", "O", "O", "O", "O", "Co", "Co", "Co", "Co", "Co", "Co", "Co", "Co", "Co", "Co", "Co", "Co", "Co", "Co", "Co", "Co", "Co", "Co", "Co", "Co", "Co", "Co", "Co", "Co", "Co", "Co", "Co", "Co", "Co", "Co", "Co", "Co", "Co", "Co", "Co", "Co", "Co", "Co", "Co", "Co", "Co", "Co", "Co", "Co", "Co", "Co", "Co", "Co", "Co", "Co", "Co", "Co", "Co", "Co", "Co", "Co", "Co", "Co", "Co", "Co", "Co", "Co", "Co", "Co", "Co", "Co", "Co", "Co"], "positions_angstrom": [[1.703, 1.59, 5.5], [4.925, 8.103, 5.5], [4.651, 2.442, 5.941], [1.171, 8.955, 5.941], [3.186, 5.781, 6.031], [6.408, 12.294, 6.031], [6.648, 1.502, 6.378], [3.168, 8.015, 6.378], [0.093, 3.618, 6.38], [3.315, 10.131, 6.38], [4.805, 4.388, 6.647], [1.325, 10.902, 6.647], [1.404, 5.097, 6.925], [4.626, 11.61, 6.925], [6.168, 5.974, 6.684], [2.688, 12.487, 6.684], [3.057, 1.513, 6.936], [6.279, 8.026, 6.936], [2.854, 3.661, 7.434], [6.076, 10.174, 7.434], [5.052, 0.548, 7.64], [1.572, 7.061, 7.64], [1.117, 1.445, 7.983], [4.339, 7.959, 7.983], [5.04, 4.091, 8.615], [1.56, 10.605, 8.615], [1.119, 4.788, 8.985], [4.341, 11.302, 8.985], [3.332, 1.727, 9.221], [-0.148, 8.24, 9.221], [3.088, 3.913, 9.527], [6.31, 10.426, 9.527], [3.292, 5.942, 9.63], [-0.188, 12.456, 9.63], [4.828, 0.314, 9.787], [1.348, 6.828, 9.787], [1.358, 0.984, 9.957], [4.58, 7.497, 9.957], [6.104, 1.872, 10.132], [2.626, 8.383, 10.124], [6.318, 3.892, 10.22], [2.838, 10.398, 10.245], [6.089, 6.084, 10.534], [2.597, 12.578, 10.519], [1.586, 3.006, 10.752], [4.806, 9.523, 10.783], [4.386, 3.824, 11.101], [0.89, 10.288, 11.132], [1.571, 6.281, 11.762], [4.779, 12.804, 11.765], [1.113, 0.707, 12.098], [4.366, 7.234, 12.128], [6.59, 4.092, 12.324], [3.074, 10.618, 12.379], [6.341, 6.294, 12.665], [2.83, 12.831, 12.647], [3.283, 1.815, 12.648], [6.46, 8.329, 12.934], [1.319, 2.68, 12.91], [4.492, 9.198, 13.002], [4.633, 3.32, 13.067], [1.095, 9.886, 13.122], [2.666, 4.117, 13.404], [5.802, 10.755, 13.384], [2.898, 6.215, 13.308], [6.08, 12.827, 13.316], [6.092, 1.925, 13.568], [2.479, 8.335, 13.448], [4.803, 5.327, 13.668], [1.298, 11.906, 13.731], [0.948, 5.937, 14.268], [4.108, 12.928, 14.302], [6.37, 8.797, 15.803], [8.289, 10.339, 15.988], [7.832, 12.615, 15.675], [7.422, 14.914, 15.785], [6.977, 17.269, 15.776], [6.518, 19.608, 15.883], [10.69, 9.571, 15.851], [10.238, 11.809, 15.844], [9.784, 14.218, 15.678], [9.308, 16.515, 15.581], [8.834, 18.892, 15.928], [8.855, 8.169, 15.414], [5.914, 11.03, 15.753], [12.122, 13.372, 15.917], [11.823, 15.704, 15.739], [11.262, 18.048, 15.724], [10.877, 20.343, 15.864], [7.439, 7.854, 17.735], [9.345, 9.361, 17.803], [8.89, 11.702, 17.794], [8.448, 13.972, 17.705], [8.023, 16.282, 17.703], [7.527, 18.553, 17.836], [11.751, 8.607, 17.795], [11.276, 10.928, 17.767], [10.794, 13.232, 17.823], [10.377, 15.52, 17.653], [9.944, 17.794, 17.718], [9.506, 20.122, 17.788], [6.914, 10.144, 17.821], [6.531, 12.439, 17.738], [6.066, 14.743, 17.782], [12.307, 17.029, 17.714], [11.878, 19.31, 17.793], [6.333, 8.807, 19.821], [8.273, 10.339, 19.821], [7.834, 12.638, 19.821], [7.394, 14.937, 19.821], [6.954, 17.236, 19.821], [6.514, 19.535, 19.821], [10.654, 9.573, 19.821], [10.214, 11.872, 19.821], [9.774, 14.171, 19.821], [9.335, 16.47, 19.821], [8.895, 18.768, 19.821], [8.713, 8.041, 19.821], [5.893, 11.106, 19.821], [12.155, 13.404, 19.821], [11.715, 15.703, 19.821], [11.276, 18.002, 19.821], [10.836, 20.301, 19.821], [7.273, 7.785, 21.825], [9.214, 9.318, 21.825], [8.774, 11.616, 21.825], [8.334, 13.915, 21.825], [7.894, 16.214, 21.825], [7.454, 18.513, 21.825], [11.594, 8.551, 21.825], [11.154, 10.85, 21.825], [10.715, 13.149, 21.825], [10.275, 15.448, 21.825], [9.835, 17.747, 21.825], [9.395, 20.045, 21.825], [6.833, 10.084, 21.825], [6.393, 12.383, 21.825], [5.953, 14.682, 21.825], [12.216, 16.98, 21.825], [11.776, 19.279, 21.825]]}, "run_times": ["search of a film's placings with PET-MAD (140 atoms): 153 s on 16 vCPUs (AMD EPYC).", "r²SCAN+rVV10 relaxation of a slab (140 atoms): 1,373 s on 60 vCPUs (AMD EPYC).", "r²SCAN+rVV10 relaxation of a slab, 4 runs (68 to 72 atoms): 84 to 2,050 s each on 16 vCPUs (AMD EPYC).", "r²SCAN+rVV10 levels of a slab (140 atoms): 139 s on 60 vCPUs (AMD EPYC)."]}